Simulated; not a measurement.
{"material": "monolayer GaSe on Au(111)", "family": "contacts to monolayer semiconductors", "design": {"channel": "GaSe", "contact": "Au", "face": null}, "system": "monolayer GaSe on Au(111)", "channel": "GaSe", "contact": "Au", "contact_structure": "fcc", "contact_face": "(111)", "method": "One unstrained sheet on a slab of the contact, relaxed in r²SCAN+rVV10 by our DFT code, with 0.1 eV of Gaussian smearing, from a structure that the learned potential PET-MAD had chosen and relaxed. The free sheet's HSE06 band edges, with spin–orbit shifts from r²SCAN in VASP, are placed by the electrostatic potential at the sheet's innermost atoms. The values are the cells' weighted mean.", "check_against_measurements": {"summary": "Against published spectra of 18 monolayers on clean conductors (such as those of Bruix et al.), hole barriers were 0.20 eV off (root mean square, and 0.64 at worst), and the change from one channel to another 0.13 eV off, while three monolayer transistors' electron barriers (Xing et al. and Liu et al.) were 0.16 to 0.63 eV under the calculated ones. The change from one contact to another is much less sure: in those spectra it was 0.23 eV off, no better than predicting no change (0.20), and in devices, mostly of thicker flakes that were calculated as one sheet, it was 0.34 eV off against 0.42, a gain that rests on one laboratory's series, with only 5 of 14 large calculated changes measured at half their size or more. One more measured contact gave no result, as its relaxation didn't settle. A later comparison, with one spectrum each of MoSSe, WSSe, PtTe₂, phosphorene, arsenene and PbI₂ (such as that of Sakano et al.), was worse: their hole barriers were 0.38 eV off (0.73 for phosphorene), and a change of channel 0.41 eV, against 0.73 for predicting none. Beyond those, only the dichalcogenides of Mo and W, PtSe₂, InSe and GaSe were compared. The other properties, the metallic compounds and most of the other contacts weren't.", "properties": {"electron barrier": {"bar": "missed, with an error of 0.23 eV in a change of contact in spectra, against 0.20 for predicting no change, though it met the bar in devices and, over all the spectra, for a change of channel", "least_change_taken_as_resolved": "0.45 eV"}, "hole barrier": {"bar": "missed, with an error of 0.23 eV in a change of contact in spectra, against 0.20 for predicting no change, though it met the bar in devices and, over all the spectra, for a change of channel", "least_change_taken_as_resolved": "0.45 eV"}}, "failed": {"a barrier's change between two contacts, against spectra": "an error in a change of 0.23 eV, against a bar of 0.40 and 0.20 for predicting no change, though it beat that against devices"}}, "limits": "This is an ideal, clean and static contact to an undoped sheet, unlike a metal that is evaporated straight onto one. The free sheet's edges are moved rigidly, which leaves out the contact's screening of the gap and the mixing of their states. Barriers read from transistors can be far lower. Only pure Fe, Co and Ni have spin, and no charge density wave is looked for, though a contact's free top layer can relax into one. The sheet can shift one thin slab's work function by up to about 0.3 eV.", "definitions": "The electron barrier is the sheet's conduction edge less the Fermi level, and the hole barrier the Fermi level less its valence edge. The spacing is between the two facing planes of atoms. The work of separation parts the two without letting either relax.", "free_sheet": {"structure": "GaSe type", "lattice_A": [3.75, 3.75], "ionisation_energy_eV": 6.312, "electron_affinity_eV": 3.324}, "values": {"electron_barrier_eV": 1.082, "hole_barrier_eV": 1.906, "work_function_of_slab_underside_eV": 5.321, "vacuum_level_change_on_adding_sheet_eV": -0.915, "rigid_work_of_separation_J_per_m2": 0.478, "spacing_between_outer_planes_A": 3.039}, "cells": [{"contact_thickness": "4 planes", "contact_strains": [-0.012, -0.012], "area_A2": 85.26, "weight": 0.5, "values": {"electron_barrier_eV": 1.088, "hole_barrier_eV": 1.9, "work_function_of_slab_underside_eV": 5.317, "vacuum_level_change_on_adding_sheet_eV": -0.902, "rigid_work_of_separation_J_per_m2": 0.463, "spacing_between_outer_planes_A": 3.056}, "largest_force_eV_per_A": 0.026, "structure_from_learned_potential": {"cell_A": [[-1.875, 9.743, 0.0], [-7.5, -6.496, 0.0], [0.0, 0.0, 29.431]], "symbols": ["Ga", "Ga", "Se", "Se", "Ga", "Ga", "Se", "Se", "Ga", "Ga", "Se", "Se", "Ga", "Ga", "Se", "Se", "Ga", "Ga", "Se", "Se", "Ga", "Ga", "Se", "Se", "Ga", "Ga", "Se", "Se", "Au", "Au", "Au", "Au", "Au", "Au", "Au", "Au", "Au", "Au", "Au", "Au", "Au", "Au", "Au", "Au", "Au", "Au", "Au", "Au", "Au", "Au", "Au", "Au", "Au", "Au", "Au", "Au", "Au", "Au", "Au", "Au", "Au", "Au", "Au", "Au", "Au", "Au", "Au", "Au", "Au", "Au", "Au", "Au", "Au", "Au", "Au", "Au"], "positions_A": [[-11.743, -0.924, 21.25], [-11.744, -0.924, 18.803], [-11.74, 1.244, 22.423], [-11.739, 1.244, 17.64], [-13.615, 2.33, 21.254], [-13.614, 2.329, 18.807], [-13.615, 4.493, 22.431], [-13.619, 4.497, 17.638], [-9.862, 2.324, 21.253], [-9.864, 2.322, 18.806], [-9.864, 4.492, 22.423], [-9.864, 4.49, 17.645], [-11.743, 5.574, 21.255], [-11.743, 5.573, 18.808], [-11.74, 7.741, 22.424], [-11.74, 7.736, 17.641], [-6.116, 2.326, 21.257], [-6.117, 2.323, 18.813], [-6.115, 4.492, 22.429], [-6.12, 4.482, 17.635], [-7.988, 5.574, 21.252], [-7.987, 5.572, 18.805], [-7.989, 7.74, 22.424], [-7.986, 7.745, 17.642], [-9.864, 8.824, 21.254], [-9.865, 8.822, 18.806], [-9.864, 10.987, 22.431], [-9.859, 10.984, 17.636], [0.01, 0.016, 14.459], [-0.928, 4.89, 14.454], [-1.868, 2.181, 14.449], [-2.807, -0.525, 14.46], [-3.74, -3.232, 14.456], [-2.803, 7.055, 14.46], [-3.741, 4.347, 14.46], [-4.68, 1.642, 14.481], [-5.617, -1.067, 14.465], [-6.554, -3.773, 14.45], [-6.553, 3.805, 14.479], [-7.488, 1.1, 14.489], [-7.813, 2.706, 11.975], [-6.875, -2.165, 11.975], [-0.312, 1.624, 11.975], [-1.25, -1.083, 11.975], [-4.063, 5.954, 11.975], [-1.25, 6.496, 11.975], [-2.188, 3.789, 11.975], [-3.125, 1.083, 11.975], [-4.063, -1.624, 11.975], [-5.0, -4.33, 11.975], [-5.0, 3.248, 11.975], [-5.938, 0.541, 11.975], [-6.25, 2.165, 9.507], [-5.313, -2.706, 9.507], [-8.126, 4.33, 9.507], [-9.063, 1.624, 9.507], [-2.5, 5.413, 9.507], [-7.188, -0.541, 9.507], [-8.126, -3.248, 9.507], [-1.563, 0.541, 9.507], [-4.375, 7.578, 9.507], [-5.313, 4.872, 9.507], [-3.438, 2.706, 9.507], [-4.375, 0.0, 9.507], [-4.688, 1.624, 7.0], [-5.625, 6.496, 7.0], [-6.563, 3.789, 7.0], [-7.5, 1.083, 7.0], [-0.938, 4.872, 7.0], [-5.625, -1.083, 7.0], [-6.563, -3.789, 7.0], [-1.875, 9.743, 7.0], [-2.813, 7.037, 7.0], [-3.75, 4.33, 7.0], [-1.875, 2.165, 7.0], [-2.813, -0.541, 7.0]]}, "structure_after_dft": {"cell_A": [[-1.875, 9.743, 0.0], [-7.5, -6.496, 0.0], [0.0, 0.0, 29.431]], "symbols": ["Ga", "Ga", "Se", "Se", "Ga", "Ga", "Se", "Se", "Ga", "Ga", "Se", "Se", "Ga", "Ga", "Se", "Se", "Ga", "Ga", "Se", "Se", "Ga", "Ga", "Se", "Se", "Ga", "Ga", "Se", "Se", "Au", "Au", "Au", "Au", "Au", "Au", "Au", "Au", "Au", "Au", "Au", "Au", "Au", "Au", "Au", "Au", "Au", "Au", "Au", "Au", "Au", "Au", "Au", "Au", "Au", "Au", "Au", "Au", "Au", "Au", "Au", "Au", "Au", "Au", "Au", "Au", "Au", "Au", "Au", "Au", "Au", "Au", "Au", "Au", "Au", "Au", "Au", "Au"], "positions_A": [[-11.722, -0.898, 21.121], [-11.72, -0.898, 18.687], [-11.72, 1.268, 22.28], [-11.719, 1.27, 17.523], [-13.595, 2.354, 21.122], [-13.594, 2.354, 18.689], [-13.596, 4.518, 22.281], [-13.6, 4.521, 17.514], [-9.843, 2.348, 21.122], [-9.845, 2.349, 18.688], [-9.847, 4.516, 22.277], [-9.847, 4.513, 17.522], [-11.723, 5.599, 21.117], [-11.724, 5.603, 18.682], [-11.72, 7.764, 22.279], [-11.718, 7.768, 17.519], [-6.096, 2.349, 21.118], [-6.098, 2.349, 18.684], [-6.097, 4.514, 22.279], [-6.099, 4.512, 17.517], [-7.97, 5.6, 21.118], [-7.97, 5.596, 18.684], [-7.969, 7.764, 22.28], [-7.963, 7.768, 17.519], [-9.844, 8.847, 21.121], [-9.839, 8.846, 18.687], [-9.844, 11.011, 22.282], [-9.841, 11.008, 17.514], [0.01, 0.001, 14.455], [-0.931, 4.875, 14.454], [-1.866, 2.17, 14.448], [-2.8, -0.536, 14.456], [-3.744, -3.238, 14.453], [-2.805, 7.037, 14.454], [-3.748, 4.333, 14.456], [-4.678, 1.628, 14.488], [-5.617, -1.073, 14.474], [-6.555, -3.782, 14.446], [-6.558, 3.796, 14.477], [-7.493, 1.086, 14.489], [-7.813, 2.706, 12.028], [-6.875, -2.165, 12.028], [-0.312, 1.624, 12.028], [-1.25, -1.083, 12.028], [-4.063, 5.954, 12.028], [-1.25, 6.496, 12.028], [-2.188, 3.789, 12.028], [-3.125, 1.083, 12.028], [-4.063, -1.624, 12.028], [-5.0, -4.33, 12.028], [-5.0, 3.248, 12.028], [-5.938, 0.541, 12.028], [-6.25, 2.165, 9.638], [-5.313, -2.706, 9.638], [-8.126, 4.33, 9.638], [-9.063, 1.624, 9.638], [-2.5, 5.413, 9.638], [-7.188, -0.541, 9.638], [-8.126, -3.248, 9.638], [-1.563, 0.541, 9.638], [-4.375, 7.578, 9.638], [-5.313, 4.872, 9.638], [-3.438, 2.706, 9.638], [-4.375, 0.0, 9.638], [-4.688, 1.624, 7.201], [-5.625, 6.496, 7.201], [-6.563, 3.789, 7.201], [-7.5, 1.083, 7.201], [-0.938, 4.872, 7.201], [-5.625, -1.083, 7.201], [-6.563, -3.789, 7.201], [-1.875, 9.743, 7.201], [-2.813, 7.037, 7.201], [-3.75, 4.33, 7.201], [-1.875, 2.165, 7.201], [-2.813, -0.541, 7.201]]}}, {"contact_thickness": "5 planes", "contact_strains": [-0.012, -0.012], "area_A2": 85.26, "weight": 0.5, "values": {"electron_barrier_eV": 1.077, "hole_barrier_eV": 1.911, "work_function_of_slab_underside_eV": 5.325, "vacuum_level_change_on_adding_sheet_eV": -0.929, "rigid_work_of_separation_J_per_m2": 0.493, "spacing_between_outer_planes_A": 3.023}, "largest_force_eV_per_A": 0.006, "structure_from_learned_potential": {"cell_A": [[-1.875, 9.743, 0.0], [-7.5, -6.496, 0.0], [0.0, 0.0, 31.901]], "symbols": ["Ga", "Ga", "Se", "Se", "Ga", "Ga", "Se", "Se", "Ga", "Ga", "Se", "Se", "Ga", "Ga", "Se", "Se", "Ga", "Ga", "Se", "Se", "Ga", "Ga", "Se", "Se", "Ga", "Ga", "Se", "Se", "Au", "Au", "Au", "Au", "Au", "Au", "Au", "Au", "Au", "Au", "Au", "Au", "Au", "Au", "Au", "Au", "Au", "Au", "Au", "Au", "Au", "Au", "Au", "Au", "Au", "Au", "Au", "Au", "Au", "Au", "Au", "Au", "Au", "Au", "Au", "Au", "Au", "Au", "Au", "Au", "Au", "Au", "Au", "Au", "Au", "Au", "Au", "Au", "Au", "Au", "Au", "Au", "Au", "Au", "Au", "Au", "Au", "Au", "Au", "Au"], "positions_A": [[-6.619, -3.777, 23.722], [-6.62, -3.778, 21.275], [-6.618, -1.61, 24.891], [-6.612, -1.611, 20.108], [-8.495, -0.53, 23.717], [-8.496, -0.531, 21.268], [-8.494, 1.636, 24.891], [-8.488, 1.634, 20.103], [-4.742, -0.526, 23.723], [-4.74, -0.526, 21.276], [-4.743, 1.637, 24.901], [-4.742, 1.636, 20.105], [-6.616, 2.716, 23.723], [-6.617, 2.713, 21.276], [-6.617, 4.886, 24.891], [-6.62, 4.877, 20.107], [-0.992, -0.528, 23.717], [-0.992, -0.528, 21.269], [-0.993, 1.637, 24.893], [-0.998, 1.642, 20.105], [-2.871, 2.719, 23.724], [-2.872, 2.719, 21.277], [-2.869, 4.887, 24.892], [-2.874, 4.879, 20.101], [-4.744, 5.968, 23.716], [-4.744, 5.967, 21.268], [-4.741, 8.133, 24.892], [-4.743, 8.139, 20.103], [0.007, 0.012, 16.913], [-0.929, 4.886, 16.913], [-1.868, 2.176, 16.922], [-2.806, -0.53, 16.929], [-3.74, -3.237, 16.912], [-2.805, 7.05, 16.917], [-3.739, 4.341, 16.932], [-4.677, 1.636, 16.964], [-5.618, -1.068, 16.918], [-6.554, -3.776, 16.905], [-6.55, 3.8, 16.922], [-7.491, 1.098, 16.929], [-7.813, 2.706, 14.429], [-6.875, -2.165, 14.429], [-0.312, 1.624, 14.429], [-1.25, -1.083, 14.429], [-4.063, 5.954, 14.429], [-1.25, 6.496, 14.429], [-2.188, 3.789, 14.429], [-3.125, 1.083, 14.429], [-4.063, -1.624, 14.429], [-5.0, -4.33, 14.429], [-5.0, 3.248, 14.429], [-5.938, 0.541, 14.429], [-6.25, 2.165, 11.971], [-5.313, -2.706, 11.971], [-8.126, 4.33, 11.971], [-9.063, 1.624, 11.971], [-2.5, 5.413, 11.971], [-7.188, -0.541, 11.971], [-8.126, -3.248, 11.971], [-1.563, 0.541, 11.971], [-4.375, 7.578, 11.971], [-5.313, 4.872, 11.971], [-3.438, 2.706, 11.971], [-4.375, 0.0, 11.971], [-4.688, 1.624, 9.509], [-5.625, 6.496, 9.509], [-6.563, 3.789, 9.509], [-7.5, 1.083, 9.509], [-0.938, 4.872, 9.509], [-5.625, -1.083, 9.509], [-6.563, -3.789, 9.509], [-1.875, 9.743, 9.509], [-2.813, 7.037, 9.509], [-3.75, 4.33, 9.509], [-1.875, 2.165, 9.509], [-2.813, -0.541, 9.509], [-3.125, 1.083, 7.0], [-4.063, 5.954, 7.0], [-5.0, 3.248, 7.0], [-5.938, 0.541, 7.0], [-6.875, -2.165, 7.0], [-4.063, -1.624, 7.0], [-6.875, 5.413, 7.0], [-7.813, 2.706, 7.0], [-1.25, 6.496, 7.0], [-2.188, 3.789, 7.0], [-0.312, 1.624, 7.0], [-1.25, -1.083, 7.0]]}, "structure_after_dft": {"cell_A": [[-1.875, 9.743, 0.0], [-7.5, -6.496, 0.0], [0.0, 0.0, 31.901]], "symbols": ["Ga", "Ga", "Se", "Se", "Ga", "Ga", "Se", "Se", "Ga", "Ga", "Se", "Se", "Ga", "Ga", "Se", "Se", "Ga", "Ga", "Se", "Se", "Ga", "Ga", "Se", "Se", "Ga", "Ga", "Se", "Se", "Au", "Au", "Au", "Au", "Au", "Au", "Au", "Au", "Au", "Au", "Au", "Au", "Au", "Au", "Au", "Au", "Au", "Au", "Au", "Au", "Au", "Au", "Au", "Au", "Au", "Au", "Au", "Au", "Au", "Au", "Au", "Au", "Au", "Au", "Au", "Au", "Au", "Au", "Au", "Au", "Au", "Au", "Au", "Au", "Au", "Au", "Au", "Au", "Au", "Au", "Au", "Au", "Au", "Au", "Au", "Au", "Au", "Au", "Au", "Au"], "positions_A": [[-6.62, -3.778, 23.507], [-6.62, -3.778, 21.072], [-6.62, -1.614, 24.669], [-6.612, -1.608, 19.911], [-8.496, -0.532, 23.511], [-8.494, -0.53, 21.076], [-8.496, 1.634, 24.671], [-8.491, 1.633, 19.91], [-4.743, -0.526, 23.516], [-4.74, -0.529, 21.083], [-4.745, 1.635, 24.682], [-4.744, 1.635, 19.909], [-6.617, 2.714, 23.516], [-6.621, 2.713, 21.083], [-6.621, 4.883, 24.669], [-6.62, 4.873, 19.91], [-0.993, -0.529, 23.511], [-0.995, -0.528, 21.077], [-0.994, 1.636, 24.67], [-1.003, 1.641, 19.91], [-2.874, 2.717, 23.517], [-2.873, 2.72, 21.084], [-2.871, 4.884, 24.672], [-2.875, 4.879, 19.91], [-4.746, 5.966, 23.511], [-4.746, 5.964, 21.077], [-4.743, 8.131, 24.672], [-4.744, 8.136, 19.91], [0.005, -0.001, 16.875], [-0.941, 4.87, 16.875], [-1.876, 2.169, 16.895], [-2.806, -0.536, 16.895], [-3.749, -3.243, 16.874], [-2.812, 7.038, 16.871], [-3.757, 4.334, 16.896], [-4.687, 1.624, 16.919], [-5.621, -1.083, 16.891], [-6.562, -3.788, 16.866], [-6.564, 3.787, 16.892], [-7.498, 1.075, 16.893], [-7.813, 2.706, 14.45], [-6.875, -2.165, 14.45], [-0.312, 1.624, 14.45], [-1.25, -1.083, 14.45], [-4.063, 5.954, 14.45], [-1.25, 6.496, 14.45], [-2.188, 3.789, 14.45], [-3.125, 1.083, 14.45], [-4.063, -1.624, 14.45], [-5.0, -4.33, 14.45], [-5.0, 3.248, 14.45], [-5.938, 0.541, 14.45], [-6.25, 2.165, 12.062], [-5.313, -2.706, 12.062], [-8.126, 4.33, 12.062], [-9.063, 1.624, 12.062], [-2.5, 5.413, 12.062], [-7.188, -0.541, 12.062], [-8.126, -3.248, 12.062], [-1.563, 0.541, 12.062], [-4.375, 7.578, 12.062], [-5.313, 4.872, 12.062], [-3.438, 2.706, 12.062], [-4.375, 0.0, 12.062], [-4.688, 1.624, 9.668], [-5.625, 6.496, 9.668], [-6.563, 3.789, 9.668], [-7.5, 1.083, 9.668], [-0.938, 4.872, 9.668], [-5.625, -1.083, 9.668], [-6.563, -3.789, 9.668], [-1.875, 9.743, 9.668], [-2.813, 7.037, 9.668], [-3.75, 4.33, 9.668], [-1.875, 2.165, 9.668], [-2.813, -0.541, 9.668], [-3.125, 1.083, 7.229], [-4.063, 5.954, 7.229], [-5.0, 3.248, 7.229], [-5.938, 0.541, 7.229], [-6.875, -2.165, 7.229], [-4.063, -1.624, 7.229], [-6.875, 5.413, 7.229], [-7.813, 2.706, 7.229], [-1.25, 6.496, 7.229], [-2.188, 3.789, 7.229], [-0.312, 1.624, 7.229], [-1.25, -1.083, 7.229]]}}], "run_times": ["starting structure from the learned potential PET-MAD, 2 runs (76 to 88 atoms): 22 to 31 s each on 16 vCPUs (AMD EPYC, Intel Xeon).", "r²SCAN+rVV10 relaxation in our DFT code, 2 runs (76 to 88 atoms): 651 to 978 s each on 16 vCPUs (AMD EPYC, Intel Xeon).", "r²SCAN+rVV10 single point in our DFT code, 2 runs (76 to 88 atoms): 181 to 286 s each on 60 vCPUs (AMD EPYC).", "r²SCAN+rVV10 single points on the whole and its two parts in our DFT code, 2 runs (76 to 88 atoms): 173 to 366 s each on 16 vCPUs (AMD EPYC)."]}